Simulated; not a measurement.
{"fragment": "SiH2I2", "formula": "SiH2I2", "face": "Mo(110)", "about": "Part of a network of reactions for the thermal atomic layer deposition of Mo on itself. The slab was cut from the crystal at rev-vdW-DF2's lattice (a = 3.149 Å), and is 6.7 Å thick, with its lowest 50% of atoms held. In rev-vdW-DF2's tests of this slab with Cl, CO and an adatom, a finer k-mesh than the energies' moved an energy of adsorption by up to 0.03 eV (1.5%), a wider cell (where the site was the same) by 0.02 eV (0.8%), and more held layers by 0.02 eV (0.9%), where the percentages are of those energies' mean size. ", "method": "Plane-wave PAW DFT. rev-vdW-DF2 made the structures and vibrations, from starts that learned potentials proposed, and r²SCAN+rVV10, optB88-vdW and RPBE are single points on those structures. optB88-vdW is close kin to rev-vdW-DF2, so their agreement shows little, and RPBE has no dispersion, so it binds large fragments too weakly. A star marks what is adsorbed. Each fragment is alone in its cell on a clean face, where a film that grows is crowded and rough. Energies are electronic, with no zero-point energy unless they say so. The slab is Mo64, with its lowest 32 atoms held, in a cell of 1.12 nm² by 25 Å, with a dipole correction. Its k-mesh is 2×2 shifted for structures and 3×3 for energies, which are extrapolated from a Gaussian smearing of 0.2 eV. Each energy had a search for lower electronic states. rev-vdW-DF2's also tested for a magnet, and the other methods have spin only where it found one. Free molecules and solids were relaxed in rev-vdW-DF2 too, in cells and meshes of their own, and each method has one cutoff for them and the slab. Atoms count as bonded within 1.22 times the sum of their covalent radii plus 0.1 Å, and hollows of different stacking aren't told apart. Wavenumbers are with the slab held still, so by the reduced mass the stretch of a bond to one of its atoms is too low, by up to about half where that atom is much the lighter.", "search": "The learned potential PET-MAD relaxed 112 starts, which were made by bringing the free molecule down onto the face, so a form that lies behind a barrier isn't among them. It then tried 64 changes to the lowest. Another learned potential relaxed 144 more starts. DFT relaxed 5 of the proposed structures.", "known_errors": ["Against 9 binding energies of H, O and small molecules on Ru, Rh and Ir, derived from measurements, the mean absolute error was 0.33 eV (29% of the mean size) in rev-vdW-DF2, 0.49 (43%) in r²SCAN+rVV10, 0.33 (29%) in optB88-vdW and 0.29 (25%) in RPBE. In rev-vdW-DF2, all of them were too strong. RPBE's error is mostly that of NH₃ and two alkanes, which it binds too weakly or not at all. In rev-vdW-DF2, 7 differences between them of over 0.2 eV (0.61 on average) were 25% off, and 100% had the right sign. So rev-vdW-DF2 missed our pass mark (0.2 eV and 25%, with differences under 50% off and 85% right in sign). Trends between faces are barely tested. No measured case had a halogen, a precursor or a large ligand, or was on Mo or a compound.", "A random 75 early fragments were searched again, about three times as hard and from another seed. In rev-vdW-DF2 that found a state over 0.1 eV lower (3% of a mean formation energy) in 6 of them, by at most 0.8 eV. The larger ones among them had had about 50 to 65 starts on PET-MAD, where later ones have 112."], "first_starts_that_became_something_else_on_PET-MAD": {"SiH* + H* + 2 I*": 47, "SiI* + 2 H* + I*": 38, "SiH2* + 2 I*": 11, "SiHI* + H* + I*": 9, "others": 5}, "outcome": "No minimum was found in which it stays whole. In rev-vdW-DF2 the lowest of its starts relaxed to SiH2* + 2 I*.", "run_times": ["a search for a fragment's poses with the learned potential PET-MAD (69 atoms): 393 s on 16 vCPUs (AMD EPYC).", "relaxations with a learned potential, and not DFT (69 atoms): 22 s on one shared H100.", "rev-vdW-DF2 relaxation of a slab, 6 runs (64 to 69 atoms): 29 to 534 s each on 16 vCPUs (AMD EPYC, Intel Xeon).", "rev-vdW-DF2 single point on a slab, with a search for lower electronic states, 2 runs (64 atoms): 20 to 281 s each on 16 vCPUs (AMD EPYC).", "r²SCAN+rVV10 single point on a slab, with a search for lower electronic states (64 atoms): 166 s on 16 vCPUs (AMD EPYC).", "optB88-vdW single point on a slab, with a search for lower electronic states (64 atoms): 41 s on 16 vCPUs (AMD EPYC).", "RPBE single point on a slab, with a search for lower electronic states (64 atoms): 45 s on 16 vCPUs (AMD EPYC)."]}